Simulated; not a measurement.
{"formula": "Gd3O4Cl", "space_group": "Cmcm", "property": "effective masses", "method": {"name": "r²SCAN without spin–orbit coupling or phonons, as the bare bands' conductivity masses, averaged over each edge's carriers at 300 K", "program": "The DFT code and BoltzTraP2 26.3.1", "known_error": "We have no test on magnets or on bands as narrow as its holes', whose masses depend strongly on the functional, and whose real carriers often hop as small polarons."}, "notes": ["A carrier's mass is the harmonic mean over directions.", "The distance to the next band is the least at one k-point, among the states within 0.1 eV of the edge.", "Spin–orbit coupling on its heavy atoms can change the masses markedly.", "The moments are held in their order, which a real crystal may have lost at 300 K. Another order, even of nearly the same energy, can halve or double a heavy mass.", "The remaining notes are on the crystal's structure and ground state.", "The gap in r²SCAN is typically 20 to 30% too narrow, by our tests.", "r²SCAN can choose the wrong magnetic order, or give one to a crystal that really has none."], "values": {"electron_mass_mₑ": 0.73, "electron_masses_by_direction_mₑ": {"along a": 0.56, "along c": 0.79, "along b": 0.94}, "electron_density_of_states_mass_mₑ": 0.68, "effective_density_of_conduction_states_at_300_K_per_cm3": 1.4e+19, "conduction_bottom_at": "Γ", "distance_to_the_next_conduction_band_of_its_spin_eV": 0.28, "hole_mass_mₑ": 3.3, "hole_masses_by_direction_mₑ": {"along b": 2.5, "along a": 2.6, "along c": 7.9}, "hole_density_of_states_mass_mₑ": 3.4, "effective_density_of_valence_states_at_300_K_per_cm3": 1.5e+20, "valence_top_at": "Γ", "distance_to_the_next_valence_band_of_its_spin_eV": 0.0}, "structure": {"cell": {"a": 4.065, "b": 11.839, "c": 11.799}, "sites": [["Gd", "4c", 0, 0.3746, 0.25], ["Gd", "8f", 0, 0.3235, 0.6006], ["O", "4c", 0, 0.5591, 0.25], ["O", "4c", 0, 0.7977, 0.25], ["O", "8f", 0, 0.2658, 0.0889], ["Cl", "4a", 0, 0, 0]], "relaxed_in": "r²SCAN", "starting_structure": "a calculated one, made by putting other elements into a structure from the Materials Project or the Crystallography Open Database and relaxing it with the learned potential PET-OMat"}, "ground_state": {"method": "r²SCAN", "program": "dft", "energy_above_hull_meV_per_atom": 8, "magnetic_order": "antiferromagnetic"}, "run_times": {"this_property": ["r²SCAN single point with band energies, 5 runs (16 atoms, 180 k-points, spin-polarised): from 26 s (bands at 40 k-points) to 1.8 min (bands at 320 k-points) on 16 vCPUs, summing to 5.5 min.", "BoltzTraP2, band interpolation and Boltzmann transport (16 atoms, 22 bands, 380 irreducible k-points): 9 s on 4 vCPUs (AMD EPYC).", "Together these used 88 vCPU-minutes."]}}